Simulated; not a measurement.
{"formula": "Sc2Zr", "space_group": "R32", "property": "relaxed structure and formation energy", "method": {"name": "r²SCAN", "program": "dft", "known_error": "On alloys and other crystals with few anions or none in our tests, it missed measured formation enthalpies by 0.05 eV per atom and volumes by 1.5% on average. Its competing phases and elements may have used any of our builds. Put on one zero, their energies agreed within 0.13 meV per atom in nine of ten, but about one magnetic run in fifty ended in another state."}, "notes": ["A learned potential took the relaxation's first steps, and DFT finished it. No distortion of lower symmetry was looked for, except any that an order of spins or orbitals brings, so the crystal may be unstable against one.", "The hull is built from a list of measured and predicted phases of these elements, in the same method. Most of those were relaxed by a learned potential and then loosely by DFT, which in a few left the potential's cell as it was.", "In our tests the cohesive energies of 22 transition metals missed by 0.4 eV per atom on average, and a compound carries its elements' errors in proportion.", "The states at the Fermi level are averaged over about 0.1 eV.", "A label such as Sc1 counts that element's sites, in the structure's order.", "The formation energy is relative to hcp Sc (ferromagnetic in r²SCAN, unlike the real metal; the moments lower that metal by about 40 meV per Sc atom) and ω-Zr (lower in r²SCAN than its usual form)."], "caution": "Some of these results are doubtful; see the notes after them.", "structure": {"cell": {"a": 5.693, "c": 15.522}, "sites": [["Sc", "3a", 0, 0, 0], ["Sc", "9e", 0.6715, 0, 0.5], ["Zr", "6c", 0, 0, 0.3312]], "relaxed_in": "r²SCAN", "before_relaxation": {"source": "a calculated one from the Alexandria database", "space_group": "R32", "cell": {"a": 5.674, "c": 15.404}, "sites": [["Sc", "3a", 0, 0, 0], ["Sc", "9e", 0.6709, 0, 0.5], ["Zr", "6c", 0, 0, 0.3312]]}}, "values": {"formation_energy_eV_per_atom": 0.013, "energy_above_hull_meV_per_atom": 20, "cohesive_energy_eV_per_atom": 4.57, "band_gap_eV": 0.0, "states_at_fermi_level_per_eV_per_atom": 1.12, "unenhanced_sommerfeld_coefficient_mJ_per_K2_per_mol_of_atoms": 2.65, "density_g_per_cm3": 4.14, "volume_Å3_per_atom": 24.2, "magnetic_order": "ferrimagnetic", "kind_of_order_is_decided_in_this_method": true, "net_moment_μB_per_formula_unit": 0.43, "dimensions_of_bonding": 3, "is_polar": false, "nearest_neighbours_Å": {"Sc–Zr": 3.19, "Sc–Sc": 3.22}, "neighbours": {"Sc1": "6 Sc at 3.22 Å and 6 Zr at 3.29 Å [anticuboctahedron]", "Sc2": "4 Zr (2 at 3.19 and 2 at 3.22 Å) and 8 Sc (2 at 3.22, 2 at 3.24 and 4 at 3.31 Å) [anticuboctahedron]", "Zr": "9 Sc (3 at 3.19, 3 at 3.22 and 3 at 3.29 Å) and 3 Zr at 3.29 Å [anticuboctahedron]"}, "lowest_mixture_of_other_formulas": [{"formula": "Sc", "share_of_atoms": 0.625}, {"formula": "ScZr8", "space_group": "P6/mmm", "share_of_atoms": 0.375, "formation_energy_eV_per_atom": -0.02, "structure_is_by_analogy": true}], "energy_above_that_mixture_meV_per_atom": 20}, "notes_on_the_results": {"notes": ["Another structure of this formula, one from the Materials Project in space group C2/m, lies 15 meV per atom below the crystal. That structure has a formation energy of −0.002 eV per atom and 24.2 Å³ per atom, and is listed with 6 atoms in its primitive cell. On its own mesh of k-points, that structure's gap is zero in r²SCAN.", "DFT often gives a metal weak moments that the real one lacks, so this one's may not be real."]}, "run_times": {"relaxation_and_ground_state": ["The learned potential PET-MAD, first guess at the structure, which DFT may not use (6 atoms): 10 s on 4 vCPUs (AMD EPYC).", "r²SCAN single point, 12 runs (6 atoms): from 13 s (7×7×7 k-mesh, light settings) to 99 s (7×7×7 k-mesh, spin-polarised, light settings) on 4 vCPUs (Intel Xeon), summing to 10 min.", "r²SCAN single point, 2 runs (6 atoms, 7×7×7 k-mesh, spin-polarised, light settings): 24 to 25 s each on 16 vCPUs.", "r²SCAN relaxation (6 atoms, 320 k-points, spin-polarised, 4 steps): 10 s on 16 vCPUs (AMD EPYC).", "r²SCAN single point with band energies (6 atoms, 9×9×9 k-mesh, bands at 189 k-points, spin-polarised): 33 s on 16 vCPUs (Intel Xeon).", "Together these used 67 vCPU-minutes."]}}